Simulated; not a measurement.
{"series": "Ions by the loss of iPr-amd from Ir(iPr-amd)(CO)ₙ, in the gas", "what_changes": "the number of CO ligands, n", "about": "These values are gathered from the members' own records, and the series may have further members that aren't given here. A pair of members is compared in the methods that have both. The methods disagree on it if two put it in opposite orders, each by more than any stated margin, and it's otherwise too close to tell if one is within that margin. Signs are counted likewise. A percentage is null where the mean size is within the margin. Agreement between methods doesn't show that they're right.", "quantities": [{"quantity": "the threshold at 0 K of dissociative attachment, with the electron on what is lost, in eV", "methods_and_checks": ["A threshold is the least energy that an electron has to bring for the parts at rest, with no barrier or resonance calculated, and a negative one means that the step gives out energy. Single points in PySCF, in a triple-zeta basis with diffuse functions (quadruple zeta for CCSD(T)), on ωB97X-D3(BJ) structures, with a shared spin–orbit shift and, unless the value is vertical, zero-point energy. A member may never have been made. Each ion has the lowest form that any start reached. Other isomers weren't searched for, and may lie lower. Thresholds of attachment aren't checked against measurements."], "members": [{"member": "e⁻ + Ir(iPr-amd) → Ir + iPr-amd⁻", "note": "The spin–orbit shift, which is only rough for a transition metal's ions, is 0.34 eV for this value.", "ωB97M-V": 1.2, "PBE0-D3(BJ)": 1.3, "r²SCAN-D4": 1.41, "B2GP-PLYP-D3(BJ)": 1.51}, {"member": "e⁻ + Ir(iPr-amd)(CO) → Ir(CO) + iPr-amd⁻", "ωB97M-V": 1.71, "PBE0-D3(BJ)": 1.87, "r²SCAN-D4": 1.85, "B2GP-PLYP-D3(BJ)": 1.97}, {"member": "e⁻ + Ir(iPr-amd)(CO)2 → Ir(CO)2 + iPr-amd⁻", "ωB97M-V": 2.46, "PBE0-D3(BJ)": 2.72, "r²SCAN-D4": 2.73, "B2GP-PLYP-D3(BJ)": 2.9}], "agreement": {"margin": 0.05, "all methods": {"on_each_member's_sign": {"agree": 3, "disagree": 0}, "on_each_pair's_order": {"agree": 3, "disagree": 0}}, "PBE0-D3(BJ) against ωB97M-V": {"on_each_member's_sign": {"agree": 3, "disagree": 0}, "on_each_pair's_order": {"agree": 3, "disagree": 0}, "mean_difference": 0.173, "mean_absolute_difference_as_percent_of_the_mean_size": 9.7, "mean_absolute_difference_in_changes_between_members_as_percent_of_their_mean_size": 12.7}, "r²SCAN-D4 against ωB97M-V": {"on_each_member's_sign": {"agree": 3, "disagree": 0}, "on_each_pair's_order": {"agree": 3, "disagree": 0}, "mean_difference": 0.207, "mean_absolute_difference_as_percent_of_the_mean_size": 11.5, "mean_absolute_difference_in_changes_between_members_as_percent_of_their_mean_size": 10.3}, "B2GP-PLYP-D3(BJ) against ωB97M-V": {"on_each_member's_sign": {"agree": 3, "disagree": 0}, "on_each_pair's_order": {"agree": 3, "disagree": 0}, "mean_difference": 0.337, "mean_absolute_difference_as_percent_of_the_mean_size": 18.8, "mean_absolute_difference_in_changes_between_members_as_percent_of_their_mean_size": 14.3}}}, {"quantity": "the threshold at 0 K of dissociative ionisation, in eV", "methods_and_checks": ["A threshold is the least energy that an electron has to bring for the parts at rest, with no barrier or resonance calculated, and a negative one means that the step gives out energy. Single points in PySCF, in a triple-zeta basis with diffuse functions (quadruple zeta for CCSD(T)), on ωB97X-D3(BJ) structures, with a shared spin–orbit shift and, unless the value is vertical, zero-point energy. A member may never have been made. Each ion has the lowest form that any start reached. Other isomers weren't searched for, and may lie lower. The check that follows covers only the members that are marked as within it. On 16 measured thresholds of dissociative ionisation (of halomethanes, three hydrides and three carbonyls), ωB97M-V is off by a mean of 0.25 eV (2.1%), which passes the limit of 3% that was set beforehand, as do its trends."], "members": [{"member": "e⁻ + Ir(iPr-amd) → Ir⁺ + iPr-amd + 2 e⁻", "note": "The methods disagree on the spin of Ir⁺: the triplet is lower in ωB97M-V, by up to 0.13 eV. The relaxed Ir⁺ is taken as the quintet in every method.", "ωB97M-V": 11.96, "PBE0-D3(BJ)": 11.94, "r²SCAN-D4": 12.04, "B2GP-PLYP-D3(BJ)": 12.3}, {"member": "e⁻ + Ir(iPr-amd)(CO) → Ir(CO)⁺ + iPr-amd + 2 e⁻", "ωB97M-V": 12.01, "PBE0-D3(BJ)": 12.22, "r²SCAN-D4": 12.37, "B2GP-PLYP-D3(BJ)": 12.72}, {"member": "e⁻ + Ir(iPr-amd)(CO)2 → Ir(CO)2⁺ + iPr-amd + 2 e⁻", "note": "The triplet of Ir(CO)2⁺ lies too close to its singlet to be sure of its spin.", "ωB97M-V": 12.84, "PBE0-D3(BJ)": 12.96, "r²SCAN-D4": 13.03, "B2GP-PLYP-D3(BJ)": 13.41}], "agreement": {"margin": 0.05, "all methods": {"on_each_member's_sign": {"agree": 3, "disagree": 0}, "on_each_pair's_order": {"agree": 2, "disagree": 0, "too_close_to_tell": 1}}, "PBE0-D3(BJ) against ωB97M-V": {"on_each_member's_sign": {"agree": 3, "disagree": 0}, "on_each_pair's_order": {"agree": 2, "disagree": 0, "too_close_to_tell": 1}, "mean_difference": 0.103, "mean_absolute_difference_as_percent_of_the_mean_size": 1.0, "mean_absolute_difference_in_changes_between_members_as_percent_of_their_mean_size": 26.1}, "r²SCAN-D4 against ωB97M-V": {"on_each_member's_sign": {"agree": 3, "disagree": 0}, "on_each_pair's_order": {"agree": 2, "disagree": 0, "too_close_to_tell": 1}, "mean_difference": 0.21, "mean_absolute_difference_as_percent_of_the_mean_size": 1.7, "mean_absolute_difference_in_changes_between_members_as_percent_of_their_mean_size": 31.8}, "B2GP-PLYP-D3(BJ) against ωB97M-V": {"on_each_member's_sign": {"agree": 3, "disagree": 0}, "on_each_pair's_order": {"agree": 2, "disagree": 0, "too_close_to_tell": 1}, "mean_difference": 0.54, "mean_absolute_difference_as_percent_of_the_mean_size": 4.4, "mean_absolute_difference_in_changes_between_members_as_percent_of_their_mean_size": 42.0}}}, {"quantity": "the threshold at 0 K of dissociative attachment, with the electron on what remains, in eV", "methods_and_checks": ["A threshold is the least energy that an electron has to bring for the parts at rest, with no barrier or resonance calculated, and a negative one means that the step gives out energy. Single points in PySCF, in a triple-zeta basis with diffuse functions (quadruple zeta for CCSD(T)), on ωB97X-D3(BJ) structures, with a shared spin–orbit shift and, unless the value is vertical, zero-point energy. A member may never have been made. Each ion has the lowest form that any start reached. Other isomers weren't searched for, and may lie lower. Thresholds of attachment aren't checked against measurements."], "members": [{"member": "e⁻ + Ir(iPr-amd) → Ir⁻ + iPr-amd", "ωB97M-V": 1.7, "PBE0-D3(BJ)": 1.67, "r²SCAN-D4": 1.61, "B2GP-PLYP-D3(BJ)": 1.99}, {"member": "e⁻ + Ir(iPr-amd)(CO) → Ir(CO)⁻ + iPr-amd", "ωB97M-V": 2.71, "PBE0-D3(BJ)": 2.47, "r²SCAN-D4": 2.37, "B2GP-PLYP-D3(BJ)": 2.48}, {"member": "e⁻ + Ir(iPr-amd)(CO)2 → Ir(CO)2⁻ + iPr-amd", "ωB97M-V": 2.74, "PBE0-D3(BJ)": 2.46, "r²SCAN-D4": 2.27, "B2GP-PLYP-D3(BJ)": 2.52}], "agreement": {"margin": 0.05, "all methods": {"on_each_member's_sign": {"agree": 3, "disagree": 0}, "on_each_pair's_order": {"agree": 2, "disagree": 0, "too_close_to_tell": 1}}, "PBE0-D3(BJ) against ωB97M-V": {"on_each_member's_sign": {"agree": 3, "disagree": 0}, "on_each_pair's_order": {"agree": 2, "disagree": 0, "too_close_to_tell": 1}, "mean_difference": -0.183, "mean_absolute_difference_as_percent_of_the_mean_size": 7.7, "mean_absolute_difference_in_changes_between_members_as_percent_of_their_mean_size": 24.0}, "r²SCAN-D4 against ωB97M-V": {"on_each_member's_sign": {"agree": 3, "disagree": 0}, "on_each_pair's_order": {"agree": 2, "disagree": 0, "too_close_to_tell": 1}, "mean_difference": -0.3, "mean_absolute_difference_as_percent_of_the_mean_size": 12.6, "mean_absolute_difference_in_changes_between_members_as_percent_of_their_mean_size": 36.5}, "B2GP-PLYP-D3(BJ) against ωB97M-V": {"on_each_member's_sign": {"agree": 3, "disagree": 0}, "on_each_pair's_order": {"agree": 2, "disagree": 0, "too_close_to_tell": 1}, "mean_difference": -0.0533, "mean_absolute_difference_as_percent_of_the_mean_size": 10.3, "mean_absolute_difference_in_changes_between_members_as_percent_of_their_mean_size": 50.0}}}]}